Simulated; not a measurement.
{"formula": "Eu2Re2O7", "space_group": "Ima2", "property": "magnetic ground state among collinear orders", "method": {"name": "r²SCAN", "program": "dft", "known_error": "On compounds whose moments are Eu's in our tests, it told rightly whether a magnet has a net moment or is an antiferromagnet in 40 of 65, gave a net moment to 25 of the 51 antiferromagnets, and gave moments to all 6 that have no magnetic order. Its competing phases and elements may have used any of our builds. Put on one zero, their energies agreed within 0.13 meV per atom in nine of ten, but about one magnetic run in fifty ended in another state."}, "notes": ["The moments are spins alone, and a site's is that within a sphere whose radius is about 0.4 of its atom's shortest bond. That holds only a third to three quarters of a 4d or 5d ion's spin.", "A label such as Eu1 counts that element's sites, in the structure's order.", "The values with spin–orbit coupling rest on a further run, with no atom moved and the spins started along c. All the others leave it out.", "r²SCAN can make the volume of a compound of divalent Eu 5% too small.", "The magnetic orders were compared without spin–orbit coupling, which is strong on Re, and can change which is lowest.", "r²SCAN can give a metal moments that are too large, or that the real one lacks, and can choose the wrong order."], "caution": "Some of these results are doubtful; see the notes after them.", "values": {"magnetic_order": "antiferromagnetic", "kind_of_order_is_decided_in_this_method": false, "net_moment_μB_per_formula_unit": 0.0, "site_moments_μB": {"Eu1": [6.31, -6.31], "Eu2": [6.43, -6.43], "Re1": [1.16, -1.16], "Re2": [0.9, -0.9], "O2": [0.03, -0.03], "O3": [0.03, -0.03]}, "with_spin_orbit": {"sizes_of_spin_moments_μB": {"Eu": {"from": 6.27, "to": 6.39}, "Re": {"from": 0.88, "to": 1.12}}}, "without_it_on_the_same_k_points": {"sizes_of_spin_moments_μB": {"Eu": {"from": 6.31, "to": 6.42}, "Re": {"from": 0.9, "to": 1.16}}}, "list_of_orders": [{"order": "spins opposed in all of the Re2–Re2 pairs at 3.65 Å, half of the Re1–Re2 pairs at 3.69 Å, half of the Re1–Re1 pairs at 5.21 Å, half at 5.23 Å, 1/4 of the Eu1–Eu2 pairs at 3.61 Å and none of the Eu2–Re2 pairs at 3.51 Å", "energy_meV_per_magnetic_atom": -2.0}, {"order": "spins opposed in all of the Re2–Re2 pairs at 3.65 Å, half of the Re1–Re2 pairs at 3.69 Å, none of the Re1–Re1 pairs at 5.21 Å, all at 5.23 Å, all of the Eu1–Eu2 pairs at 3.61 Å and all of the Eu2–Re2 pairs at 3.51 Å", "energy_meV_per_magnetic_atom": -1.2}, {"order": "the ground state's order (spins opposed in all of the Re2–Re2 pairs at 3.65 Å, half of the Re1–Re2 pairs at 3.69 Å, none of the Re1–Re1 pairs at 5.21 Å, all at 5.23 Å, all of the Eu1–Eu2 pairs at 3.61 Å and none of the Eu2–Re2 pairs at 3.51 Å)", "energy_meV_per_magnetic_atom": -0.1}, {"order": "spins opposed in none of the Re2–Re2 pairs at 3.65 Å, all of the Re1–Re2 pairs at 3.69 Å, none of the Re1–Re1 pairs at 5.21 Å, none at 5.23 Å, none of the Eu1–Eu2 pairs at 3.61 Å and all of the Eu2–Re2 pairs at 3.51 Å", "energy_meV_per_magnetic_atom": 0}, {"order": "Eu opposed to Re (spins opposed in none of the Re2–Re2 pairs at 3.65 Å, none of the Re1–Re2 pairs at 3.69 Å, none of the Re1–Re1 pairs at 5.21 Å, none at 5.23 Å, none of the Eu1–Eu2 pairs at 3.61 Å and all of the Eu2–Re2 pairs at 3.51 Å)", "energy_meV_per_magnetic_atom": 49}]}, "structure": {"cell": {"a": 10.347, "b": 7.449, "c": 7.389}, "sites": [["Eu", "4a", 0, 0, 0], ["Eu", "4b", 0.25, 0.2285, 0.2588], ["Re", "4a", 0, 0, 0.5067], ["Re", "4b", 0.25, 0.7505, 0.2582], ["O", "4b", 0.25, 0.649, 0.5075], ["O", "8c", 0.1, 0.2296, 0.5071], ["O", "8c", 0.1174, 0.5642, 0.8003], ["O", "8c", 0.1183, 0.5718, 0.2051]], "relaxed_in": "r²SCAN", "starting_structure": "a calculated one from the Open Quantum Materials Database"}, "ground_state": {"method": "r²SCAN", "program": "dft", "energy_above_hull_meV_per_atom": 61}, "notes_on_the_results": {"notes": ["By their coarse meshes of k-points, the list's energies can be several meV off.", "Another structure of this formula, one built by analogy in space group Fd-3m, lies 27 meV per atom below the crystal.", "Its Eu has a moment of about 6 μB, which marks it as trivalent, or nearly so. The real trivalent ion has no moment in its ground state, since its orbital moment, which is left out here, cancels its spin. r²SCAN also puts its one empty majority-spin 4f level at or just above the Fermi level, which closes any real gap or makes it far too narrow.", "The magnetic order is undecided, since the lowest states are too close to rank with confidence. One of them has a net moment of 15.1 μB per formula unit, and the values are for another. Re spins are opposed in half of the Re1–Re2 pairs at 3.68 Å and in all of the Re2–Re2 pairs at 3.69 Å. Eu spins are opposed in all of the Eu1–Eu2 pairs at 3.64 Å and in all of the Eu2–Eu2 pairs at 3.71 Å. The spins form (001) layers 1.9 Å apart, two up and two down. The pairs of Re spins that O bridges at over 140° are Re–O–Re at 3.69 Å (140°), all opposed.", "This is the lowest state found from 66 collinear starts. The list's distances and energies, per Eu or Re atom, are from rougher runs with fewer k-points, on the structure relaxed from parallel spins. With the two compared states relaxed and with the full k-points, this state lies 11.5 meV per Eu or Re atom below the state that parallel spins led to. The order that is lowest in the list has no final run to set against this one, so the pattern of the opposed spins is in doubt. Some spins of a parallel start turned over by themselves, so there is no relaxed parallel state to compare with. The list leaves out further states, from +0.4 up.", "This order ends lower than in the list, after a relaxation that strains the crystal by up to 1.1% and shifts atoms by up to 0.09 Å.", "r²SCAN puts europium's filled 4f states too high, which often closes a gap. In that functional the crystal's electrons nearly fill whole bands, so the real one may well be a semiconductor."]}}